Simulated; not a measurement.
{"formula": "LaSbTe", "space_group": "P4/nmm", "property": "phonon-limited electrical resistivity", "method": {"name": "Harmonic phonons and their coupling to the electrons by linear response in PBEsol, with spin–orbit coupling, and then the Boltzmann equation, whose result our own script scales to the converged plasma energy", "program": "dft", "known_error": "In our tests on 16 heavy metals it gave 0.6 to 1.3 times the measured resistivities, and typically 0.85 times."}, "notes": ["The mesh of phonons stands for a supercell 12 Å wide. The electrons' smearing of 0.4 eV, with which the phonons were calculated, can hide a weak charge-density wave. For the sums over the Fermi surface, the phonons and their coupling were interpolated onto a much denser mesh.", "The resistivity that is given without an axis is the inverse of the conductivity's mean over directions, the mean free path is a mean too, and the plasma energy a root mean square.", "In our tests on 19 superconductors, which were without spin–orbit coupling, λ in PBEsol missed the value inferred from experiment by a factor of 1.4 on average.", "It's in PBEsol since we don't run r²SCAN's linear response with spin–orbit coupling."], "caution": "Some of these results are doubtful; see the notes after them.", "values": {"resistivity_300K_microohm_cm": 36, "resistivity_by_axis_300K_microohm_cm": {"a": 29, "c": 73}, "resistivity_rise_300K_percent_per_K": 0.34, "resistivity_77K_microohm_cm": 7.6, "resistivity_of_8nm_wire_along_best_of_three_axes_300K_microohm_cm": 60, "current_weighted_mean_free_path_300K_nm": 8.6, "drude_lifetime_300K_fs": 7.4, "electronic_thermal_conductivity_by_wiedemann_franz_300K_W_per_m_K": 20, "plasma_energy_eV": 4.3, "plasma_energy_by_axis_eV": {"a": 5.0, "c": 1.9}, "root_mean_square_fermi_speed_1e6_m_per_s": 0.88, "states_of_both_spins_at_fermi_level_per_eV_per_atom": 0.27, "electron_phonon_coupling_lambda": 0.38, "transport_electron_phonon_coupling": 0.6, "phonon_energy_below_which_half_of_the_transport_coupling_lies_meV": 11, "phonon_energy_below_which_half_of_the_resistivity_at_77K_lies_meV": 10}, "structure": {"origin_choice": 2, "cell": {"a": 4.397, "c": 9.637}, "sites": [["La", "2c", 0.25, 0.25, 0.2773], ["Sb", "2a", 0.75, 0.25, 0], ["Te", "2c", 0.25, 0.25, 0.6274]], "relaxed_in": "r²SCAN+rVV10", "starting_structure": "a calculated one from the Materials Project"}, "ground_state": {"method": "r²SCAN+rVV10", "program": "dft", "energy_above_hull_meV_per_atom": 0, "magnetic_order": "none"}, "notes_on_the_results": {"notes": ["A separate calculation in r²SCAN, without spin–orbit coupling, found an imaginary harmonic phonon, of 5.0i meV. So the crystal may distort, or its softest phonons may depend much on the method or the meshes, and these values may be well off.", "The ground state is a semimetal, whose bands overlap by under 0.5 eV, so the values depend strongly on where the functional puts the bands' edges. Two such crystals that we compared with measurements got only about a third of their measured resistivities.", "The values aren't for the structure given, but for the one to which it relaxes again in PBEsol without dispersion forces or spin–orbit coupling, where its volume is 3.4% smaller.", "In μΩ cm, the resistivity is 1207 times the transport coupling, λ_tr, over the square of the plasma energy in eV, times 0.98 for how fully 300 K excites the phonons, and times 0.94 for the rest: the current favours the states that scatter least, and the bands change within kT of the Fermi level. The rise with temperature and the value at 77 K are by Ziman's formula, which at 77 K lay 10 to 80% above the full Boltzmann equation in our tests.", "The wire is a square one along a, the best of three directions at right angles, whose walls scatter every electron diffusely. Wires in other directions may differ: in our two tests on cubic metals, they gave up to 7% more in NiAl, and about twice as much in ReO₃.", "The mean free path isn't scaled to the converged plasma energy, and its convergence with the mesh for the Fermi surface wasn't checked. With an eighth of the points on the mesh for the Fermi surface, the resistivity comes out 8% lower, and changes by up to 9% along single directions, and the wire's differs by 3%. That is usually mostly the coarser mesh's own error, and no error bar. The full mesh's density of states is within 3% of the converged one. The phonons' own mesh wasn't refined. At q = (0, 0, 0.5), q = (0.5, 0, 0.5) and q = (0.5, 0.5, 0.5) in the reciprocal axes of the cell that is given, where a distortion would double the primitive cell, the phonons are merely interpolated, so an instability there could be missed."]}, "run_times": {"this_property": ["PBEsol single point, 2 runs (6 atoms): 6 s (64 k-points) and 9 s (486 k-points) on 4 vCPUs (AMD EPYC).", "PBEsol relaxation (6 atoms, 196 k-points, 5 steps): 13 s on 4 vCPUs (AMD EPYC).", "PBEsol+SOC DFPT electron–phonon coupling with its ground state, Boltzmann resistivity and Eliashberg equations (6 atoms, 216 k-points, 8-point q-mesh, 4,096-point fine k- and q-mesh): 58 min on 60 vCPUs (Intel Xeon).", "Together these used 58 vCPU-hours."]}}